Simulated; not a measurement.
{"material": "A free film of polar orthorhombic (Pca2₁) Hf0.5Zr0.5O2 with (100) faces, 6 layers of cations thick, in a 1×2 cell, at its crystal's own lattice, bare, doped with 1 × (1 Ti for Hf) in the cell", "series": ["A free film of Hf0.5Zr0.5O2, 6 layers of cations thick, with 4 in each, at its crystal's own lattice, doped with 1 × (1 Ti for Hf) in the cell. What changes is the phase and its face.", "A free film of a compound in the phase polar orthorhombic (Pca2₁) with (100) faces, 6 layers of cations thick, in a 1×2 cell, at its crystal's own lattice, bare, doped with 1 × (1 Ti for the host's cation) in the cell. What changes is the compound.", "A free film of polar orthorhombic (Pca2₁) Hf0.5Zr0.5O2 with (100) faces, 6 layers of cations thick, in a 1×2 cell, at its crystal's own lattice, bare, doped with 1 × (a dopant's neutral group) in the cell. What changes is the dopant."], "method": "Plane-wave PAW DFT in VASP 6.6.1, with static nuclei and a 600 eV cutoff, on a neutral periodic film of Zr12Hf11TiO48 with 14 Å of vacuum and a dipole correction. It was cut from the crystal's r²SCAN+rVV10 structure (indexed on a cell of 5.248, 5.039 and 5.061 Å at 90.0°, 90.2° and 90.0°), with a face of 5.039 × 10.123 Å at 90.0°. Hf and Zr fill alternate planes, which cross the film. Energies are on a 2×1 k-mesh that is shifted off Γ. Levels are on a 2×1 one with Γ, which can miss a band's edge, and so are HSE06's energies, as differences from r²SCAN+rVV10's. One-shot HSE06 is HSE06's energy and levels on r²SCAN+rVV10's orbitals, without self-consistency. There is no vibrational energy, substrate or electrode. The cell has 24 cation sites, 4 in each layer, so the dopants aren't dilute. At each depth the learned potential PET-MAD, with an electrostatic term of ours, searched their sites and surroundings, from the undoped film's r²SCAN+rVV10 structure. The dopants stay in the named layers of cations, or for an anion beside them, and anything that only balances their charge may lie about a layer further. The middle is only 2 layers under a face's, so it isn't the bulk. It is both central layers, which dopants may share, so the sign of the vacuum's step there can depend on which the search took. A dopant may also take a Zr's place, and that Zr then takes a nearby Hf's in its layer. r²SCAN+rVV10 relaxed the lowest few, with every atom free and steps from PET-MAD, and the other functionals' values are single points on the lowest that keeps the phase, or failing that the lowest. For the solution energy the undoped film takes up 1 cation of rutile TiO2 and gives off 1 cation of monoclinic HfO2. By our own mark, a doped film keeps its phase if the bonds of the half of its cations that lie furthest from the dopants are, as vectors, within 0.16 Å of the undoped film's on average.", "known_errors": ["r²SCAN+rVV10's segregation energies, against 4 estimated from annealed surfaces (Y in ZrO2 and Al2O3, Ca in MgO and Mg in Al2O3): 143% off on average (our mark is 50%), and 3 are too large in size; 4 of 4 have the right sign. This missed our marks. Their trends across dopants, and the solution energies, are unchecked.", "The crystals' ionisation energies in HSE06, one-shot or self-consistent, against 9 from photoemission on oxides and GaN: 7% off on average (our mark is 10%), and 3 are too large in size; the changes between them are 71% off (mark 50%), and 24 of 27 go the right way. This missed our marks.", "A search with twice the effort, from another seed, found a lower form, by over 0.05 eV a cell, in 3 of 35 of the dopants' depths that keep their phase. The largest gain was 1.05 eV a cell, or 70% of their mean solution energy.", "In PBEsol, Quantum ESPRESSO's energies for each area differ from VASP's by 1.1% on average, in 82 of our bare films.", "On average over the 306 of our bare Hf0.5Zr0.5O2 films that had both, one-shot HSE06 differs from self-consistent HSE06 by 0.2% in the energy for each area, +0.05 eV (+0.6%) in the ionisation energy and +0.13 eV (+2.4%) in the gap.", "A dopant's own empty level may be further off. One-shot gaps are wider than self-consistent ones by 10% in TiO2, 32% in CeO2, and within 5% of them in our other compounds that had both.", "A doped film often has several nearly tied forms, and which is lowest can change the vacuum's step by 1 eV, or as much as its whole size."], "doubts": ["Some of these results are doubtful; see the notes after them."], "thickness_at_the_crystal's_density_nm": 1.57, "segregation_energy_eV_per_Ti": {"about": "The film's energy with the dopants there, over that with them in its middle.", "in the top layer": {"r²SCAN+rVV10": -0.663, "r²SCAN": -0.622, "PBEsol": -0.811, "LDA": -0.875, "one-shot HSE06": -0.7, "methods_agree_on_the_sign": "yes"}, "in the second layer": {"r²SCAN+rVV10": -0.024, "r²SCAN": -0.011, "PBEsol": -0.007, "LDA": 0.036, "one-shot HSE06": 0.009, "methods_agree_on_the_sign": "too close to tell"}}, "about_the_edges": "Against the vacuum beside each face. The film's own edges are its last filled and first empty levels, wherever in the film they lie.", "the_undoped_film's_own_edges_eV": {"r²SCAN+rVV10": {"top": {"ionisation_energy": 7.39, "electron_affinity": 3.5}, "bottom": {"ionisation_energy": 7.58, "electron_affinity": 3.69}, "gap": 3.89}, "one-shot HSE06": {"top": {"ionisation_energy": 8.16, "electron_affinity": 3.04}, "bottom": {"ionisation_energy": 8.35, "electron_affinity": 3.23}, "gap": 5.12}}, "about_the_sites": "Coordinations are Hoppe's effective ones, with their weighted bond lengths, and charges are Bader's.", "with_the_dopants": {"in the top layer": {"search": "PET-MAD relaxed 204 starts, of which 2 left the phase, and r²SCAN+rVV10 relaxed 3. Of PET-MAD's starts, 6 came from the forms that like dopants or hosts take. The others ended +0.13 and +0.35 eV from this one.", "r²SCAN+rVV10_change_in_the_bonds_far_from_them_A": 0.01, "that_change_in_each_layer_from_the_top_A": [0.52, 0.24, 0.09, 0.02, 0.01, 0.01], "solution_energy_eV_per_Ti": {"r²SCAN+rVV10": -0.641, "r²SCAN": -0.647, "PBEsol": -0.805, "LDA": -0.813, "one-shot HSE06": -0.717, "methods_agree_on_the_sign": "yes"}, "change_from_the_undoped_film_in_the_top's_vacuum_over_the_bottom's_eV": {"r²SCAN+rVV10": 0.84, "r²SCAN": 0.85, "PBEsol": 0.76, "LDA": 0.76}, "the_film's_own_edges_eV": {"r²SCAN+rVV10": {"top": {"ionisation_energy": 8.24, "electron_affinity": 4.24}, "bottom": {"ionisation_energy": 7.59, "electron_affinity": 3.59}, "gap": 3.99}, "one-shot HSE06": {"top": {"ionisation_energy": 9.01, "electron_affinity": 3.62}, "bottom": {"ionisation_energy": 8.36, "electron_affinity": 2.97}, "gap": 5.38}}, "r²SCAN+rVV10_sites": [{"what": "Ti", "depth_under_the_top_layer_A": -0.09, "coordination": 4.3, "bond_A": 1.872, "bader_charge_e": 2.24}]}, "in the second layer": {"search": "PET-MAD relaxed 181 starts, of which 1 left the phase, and r²SCAN+rVV10 relaxed 3. Of PET-MAD's starts, 7 came from the forms that like dopants or hosts take. The others ended +0.01 and +0.05 eV from this one.", "r²SCAN+rVV10_change_in_the_bonds_far_from_them_A": 0.01, "that_change_in_each_layer_from_the_top_A": [0.11, 0.16, 0.05, 0.02, 0.01, 0.01], "solution_energy_eV_per_Ti": {"r²SCAN+rVV10": -0.003, "r²SCAN": -0.036, "PBEsol": -0.001, "LDA": 0.098, "one-shot HSE06": -0.009, "methods_agree_on_the_sign": "no"}, "change_from_the_undoped_film_in_the_top's_vacuum_over_the_bottom's_eV": {"r²SCAN+rVV10": 0.04, "r²SCAN": 0.04, "PBEsol": 0.02, "LDA": 0.02}, "the_film's_own_edges_eV": {"r²SCAN+rVV10": {"top": {"ionisation_energy": 7.43, "electron_affinity": 4.21}, "bottom": {"ionisation_energy": 7.58, "electron_affinity": 4.36}, "gap": 3.22}, "one-shot HSE06": {"top": {"ionisation_energy": 8.2, "electron_affinity": 3.29}, "bottom": {"ionisation_energy": 8.36, "electron_affinity": 3.44}, "gap": 4.91}}, "r²SCAN+rVV10_sites": [{"what": "Ti", "depth_under_the_top_layer_A": 2.93, "coordination": 5.2, "bond_A": 1.948, "bader_charge_e": 2.33}]}, "in the middle": {"search": "PET-MAD relaxed 212 starts, of which 81 left the phase, and r²SCAN+rVV10 relaxed 4. Of PET-MAD's starts, 5 came from the forms that like dopants or hosts take. The others ended -0.27 (out of the phase), -0.26 (out of the phase) and +0.12 eV from this one.", "r²SCAN+rVV10_change_in_the_bonds_far_from_them_A": 0.14, "that_change_in_each_layer_from_the_top_A": [0.36, 0.32, 0.34, 0.08, 0.04, 0.02], "solution_energy_eV_per_Ti": {"r²SCAN+rVV10": 0.021, "r²SCAN": -0.025, "PBEsol": 0.006, "LDA": 0.062, "one-shot HSE06": -0.018, "methods_agree_on_the_sign": "too close to tell"}, "change_from_the_undoped_film_in_the_top's_vacuum_over_the_bottom's_eV": {"r²SCAN+rVV10": 0.01, "r²SCAN": 0.01, "PBEsol": 0.01, "LDA": 0.01}, "the_film's_own_edges_eV": {"r²SCAN+rVV10": {"top": {"ionisation_energy": 7.41, "electron_affinity": 4.23}, "bottom": {"ionisation_energy": 7.59, "electron_affinity": 4.41}, "gap": 3.18}, "one-shot HSE06": {"top": {"ionisation_energy": 8.18, "electron_affinity": 3.32}, "bottom": {"ionisation_energy": 8.36, "electron_affinity": 3.5}, "gap": 4.86}}, "r²SCAN+rVV10_sites": [{"what": "Ti", "depth_under_the_top_layer_A": 5.36, "coordination": 4.4, "bond_A": 1.891, "bader_charge_e": 2.3}]}}, "r²SCAN+rVV10_structure_with_the_dopants_in_the_top_layer": {"cell_A": [[5.039, 0.0, 0.0], [0.0, 10.123, 0.0], [0.0, 0.0, 29.3]], "fractional_positions": {"O": "0.5291 0.2216 0.7606; 0.0349 0.7551 0.7603; 0.5203 0.9526 0.7593; 0.4386 0.5020 0.7591; 0.0421 0.0364 0.7138; 0.9160 0.5258 0.7033; 0.5161 0.7441 0.6892; 0.4395 0.2344 0.6772; 0.5644 0.9941 0.6728; 0.4433 0.4932 0.6710; 0.0095 0.7652 0.6656; 0.9237 0.2936 0.6639; 0.0869 0.0369 0.6142; 0.0498 0.5347 0.6085; 0.5578 0.7388 0.5975; 0.5271 0.2398 0.5907; 0.5268 0.4890 0.5844; 0.5495 0.9900 0.5841; 0.0380 0.2712 0.5725; 0.0860 0.7925 0.5723; 0.9456 0.0357 0.5199; 0.9469 0.5376 0.5197; 0.4763 0.7362 0.5064; 0.4585 0.2367 0.5044; 0.4745 0.9876 0.4954; 0.4712 0.4885 0.4945; 0.9467 0.7839 0.4808; 0.9346 0.2869 0.4800; 0.0636 0.0366 0.4296; 0.0610 0.5362 0.4290; 0.5390 0.7379 0.4168; 0.5377 0.2374 0.4160; 0.5360 0.9888 0.4039; 0.5333 0.4887 0.4034; 0.0676 0.7839 0.3906; 0.0657 0.2828 0.3901; 0.9575 0.0297 0.3383; 0.9583 0.5292 0.3380; 0.4868 0.7370 0.3286; 0.4841 0.2372 0.3281; 0.4831 0.9879 0.3094; 0.4840 0.4877 0.3088; 0.9654 0.7708 0.3008; 0.9628 0.2713 0.3002; 0.0032 0.0020 0.2452; 0.0041 0.5026 0.2450; 0.4999 0.7345 0.2397; 0.4982 0.2333 0.2394", "Ti": "0.3866 0.0883 0.7270", "Zr": "0.8120 0.8721 0.7242; 0.6370 0.3739 0.7213; 0.3068 0.8680 0.6330; 0.2497 0.3586 0.6285; 0.7503 0.8599 0.5408; 0.7295 0.3645 0.5389; 0.2712 0.8623 0.4503; 0.2661 0.3619 0.4496; 0.7465 0.8637 0.3601; 0.7444 0.3637 0.3597; 0.2612 0.8631 0.2704; 0.2608 0.3629 0.2700", "Hf": "0.2353 0.6284 0.7233; 0.7428 0.6108 0.6437; 0.7552 0.1344 0.6351; 0.2668 0.6155 0.5517; 0.2738 0.1074 0.5502; 0.7391 0.6124 0.4607; 0.7382 0.1126 0.4605; 0.2696 0.1141 0.3699; 0.2678 0.6146 0.3699; 0.7463 0.6185 0.2777; 0.7450 0.1185 0.2776"}}, "notes_on_the_results": {"doubts": ["The film with the dopants in the middle is only metastable. Another, in which the bonds far from them change by 0.35 Å, lies 0.27 eV a cell lower in r²SCAN+rVV10. No barrier towards the lower film was calculated, so this one may only rest on a shoulder on the way there.", "With the dopants in the middle, the bonds of a face's layer change by 0.36 Å, though the film passes our mark, so the values that count from it include that rearrangement.", "The undoped film may have such a lower form too, whether or not its own record has found one, so this doesn't show that the dopants cause it."]}, "run_times": ["a crystal's r²SCAN+rVV10 relaxation in VASP, with steps from PET-MAD, 2 runs (12 atoms): 281 to 473 s each on 16 vCPUs (AMD EPYC, Intel Xeon).", "a search of the faces with the learned potential PET-MAD, 4 runs (36 to 72 atoms): 195 to 496 s each on 16 vCPUs (AMD EPYC, Intel Xeon).", "a film's r²SCAN+rVV10 relaxation in VASP, with steps from PET-MAD, 15 runs (36 to 72 atoms): 745 to 2,238 s each on 16 vCPUs (AMD EPYC, Intel Xeon).", "a search of the dopants' sites with the learned potential PET-MAD, 6 runs (72 atoms): 129 to 678 s each on 32 vCPUs (AMD EPYC, Intel Xeon).", "a search of the dopants' sites with the learned potential PET-MAD, 6 runs (72 atoms): 28 to 113 s each on 8 vCPUs (AMD EPYC, Intel Xeon).", "a film's single points in VASP, in r²SCAN+rVV10, r²SCAN, PBEsol and the LDA, with Bader's charges by critic2, 4 runs (72 atoms): 1,521 to 2,002 s each on 16 vCPUs (AMD EPYC).", "a film's one-shot HSE06 single point in VASP, after one in r²SCAN+rVV10, 4 runs (72 atoms): 852 to 1,070 s each on 16 vCPUs (AMD EPYC, Intel Xeon).", "a crystal's single points in VASP, in r²SCAN+rVV10, r²SCAN, PBEsol and the LDA, with Bader's charges by critic2, 2 runs (6 to 24 atoms): 170 to 302 s each on 8 vCPUs (AMD EPYC).", "a crystal's one-shot HSE06 single point in VASP, after one in r²SCAN+rVV10 (24 atoms): 170 s on 16 vCPUs (AMD EPYC).", "a crystal's r²SCAN+rVV10 relaxation in VASP, with steps from PET-MAD (6 atoms): 218 s on 8 vCPUs (AMD EPYC).", "a crystal's one-shot HSE06 single point in VASP, after one in r²SCAN+rVV10, 2 runs (6 to 12 atoms): 135 to 206 s each on 8 vCPUs (AMD EPYC).", "a crystal's single points in VASP, in r²SCAN+rVV10, r²SCAN, PBEsol and the LDA, with Bader's charges by critic2 (12 atoms): 176 s on 16 vCPUs (AMD EPYC)."]}